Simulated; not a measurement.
{"formula": "BaPdIn6", "space_group": "P4/mmm", "property": "phonon-limited electrical resistivity", "method": {"name": "Harmonic phonons and their coupling to the electrons by linear response in r²SCAN, without spin–orbit coupling, and then the Boltzmann equation, whose result our own script scales to the converged plasma energy", "program": "dft", "known_error": "In our tests it gave 0.35 to 1.6 times the measured resistivities of 37 compounds, and typically 0.85 times."}, "notes": ["The mesh of phonons stands for a supercell 13 Å wide. The electrons' smearing of 0.4 eV, with which the phonons were calculated, can hide a weak charge-density wave. For the sums over the Fermi surface, the phonons and their coupling were interpolated onto a much denser mesh.", "The resistivity that is given without an axis is the inverse of the conductivity's mean over directions, the mean free path is a mean too, and the plasma energy a root mean square.", "In our tests on 20 superconductors, λ in r²SCAN was typically 1.5 times the value inferred from experiment."], "caution": "Some of these results are doubtful; see the notes after them.", "values": {"resistivity_300K_microohm_cm": 17, "resistivity_by_axis_300K_microohm_cm": {"a": 13, "c": 38}, "resistivity_rise_300K_percent_per_K": 0.34, "resistivity_77K_microohm_cm": 3.6, "resistivity_of_8nm_wire_along_best_of_three_axes_300K_microohm_cm": 28, "current_weighted_mean_free_path_300K_nm": 11, "drude_lifetime_300K_fs": 11, "electronic_thermal_conductivity_by_wiedemann_franz_300K_W_per_m_K": 44, "plasma_energy_eV": 5.1, "plasma_energy_by_axis_eV": {"a": 5.8, "c": 3.5}, "root_mean_square_fermi_speed_1e6_m_per_s": 0.93, "states_of_both_spins_at_fermi_level_per_eV_per_atom": 0.31, "electron_phonon_coupling_lambda": 0.38, "transport_electron_phonon_coupling": 0.37, "phonon_energy_below_which_half_of_the_transport_coupling_lies_meV": 9.1, "phonon_energy_below_which_half_of_the_resistivity_at_77K_lies_meV": 8.2}, "structure": {"cell": {"a": 4.828, "c": 9.125}, "sites": [["Ba", "1a", 0, 0, 0], ["Pd", "1b", 0, 0, 0.5], ["In", "2h", 0.5, 0.5, 0.1533], ["In", "4i", 0, 0.5, 0.3381]], "relaxed_in": "r²SCAN", "starting_structure": "a calculated one from the Open Quantum Materials Database"}, "ground_state": {"method": "r²SCAN", "program": "dft", "energy_above_hull_meV_per_atom": 12, "magnetic_order": "none"}, "notes_on_the_results": {"notes": ["In μΩ cm, the resistivity is 1207 times the transport coupling, λ_tr, over the square of the plasma energy in eV, times 0.99 for how fully 300 K excites the phonons, and times 1.00 for the rest: the current favours the states that scatter least, and the bands change within kT of the Fermi level. The rise with temperature and the value at 77 K are by Ziman's formula, which at 77 K lay 10 to 80% above the full Boltzmann equation in our tests.", "The wire is a square one along a, the best of three directions at right angles, whose walls scatter every electron diffusely. Wires in other directions may differ: in our two tests on cubic metals, they gave up to 7% more in NiAl, and about twice as much in ReO₃.", "The mean free path isn't scaled to the converged plasma energy, and its convergence with the mesh for the Fermi surface wasn't checked. With an eighth of the points on the mesh for the Fermi surface, the resistivity comes out within 1%, and the wire's differs by under 1%. The full mesh's density of states is within 3% of the converged one. The phonons' own mesh wasn't refined. At q = (0, 0, 0.5), q = (0.5, 0, 0.5) and q = (0.5, 0.5, 0.5) in the reciprocal axes of the cell that is given, where a distortion would double the primitive cell, the phonons are merely interpolated, so an instability there could be missed."]}, "run_times": {"this_property": ["r²SCAN single point, 2 runs (8 atoms): 8 s (75 k-points) and 23 s (400 k-points) on 4 vCPUs (Intel Xeon).", "r²SCAN relaxation (8 atoms, 192 k-points, 4 steps): 22 s on 4 vCPUs (Intel Xeon).", "r²SCAN DFPT electron–phonon coupling with its ground state, Boltzmann resistivity and Eliashberg equations (8 atoms, 216 k-points, 8-point q-mesh, 1,728-point fine k- and q-mesh): 29 min on 60 vCPUs (Intel Xeon).", "Together these used 29 vCPU-hours."]}}